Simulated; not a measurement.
{"formula": "Cu2O", "space_group": "Cmcm", "property": "spin–orbit splittings at the band edges", "method": {"name": "r²SCAN with spin–orbit coupling", "program": "dft", "known_error": "In our tests on 11 semiconductors with no atom heavier than tellurium, r²SCAN's split-off energies were typically 5% under the measured ones (in Carrier and Wei, arXiv:cond-mat/0403409), while its gaps are usually too narrow, and its spin splittings have had only one test against measurement (Sakano et al., arXiv:1205.3005)."}, "notes": ["The bands, and so the gap, were made self-consistent with spin–orbit coupling, with no atom moved.", "The crystal has an inversion, which with time reversal keeps every level twofold, so no band's spins are split.", "Coordinates of k are in the reciprocal axes of the conventional cell.", "The remaining notes are on the crystal's structure and ground state.", "r²SCAN binds monovalent Cu in oxides too weakly against divalent Cu and the metal, by about 0.1 eV for each Cu atom in our test against measurement. So it makes Cu₂O unstable against CuO and Cu, though the real one is stable.", "r²SCAN puts Cu's and Ag's filled d levels too high, so such a compound's gap is typically 0.8 to 1.5 eV too narrow, and can close."], "caution": "The crystal's structure or ground state is in some doubt; see the notes after the results.", "structure": {"cell": {"a": 3.692, "b": 7.215, "c": 5.888}, "sites": [["Cu", "4a", 0, 0, 0], ["Cu", "4c", 0, 0.311, 0.25], ["O", "4c", 0, 0.8437, 0.25]], "relaxed_in": "r²SCAN", "starting_structure": "a calculated one from the Open Quantum Materials Database"}, "values": {"r²SCAN_gap_without_the_coupling_eV": 0.72, "r²SCAN_gap_with_the_coupling_eV": 0.71, "valence_top_at": "zone-boundary point k = (0.5, 0.5, 0)", "conduction_bottom_at": "Γ", "valence_spin_splitting_meV": 0, "valence_spin_splitting_coefficient_α_eV_Å": 0, "conduction_spin_splitting_meV": 0, "conduction_spin_splitting_coefficient_α_eV_Å": 0}, "measured": ["Measured on Cu2O (Pn-3m): band gap 2.17 eV (yellow exciton series).", "Measured on Cu2O (phase not stated): band gap 2.1 eV (low temperature, from exciton series, optical absorption)."], "ground_state": {"method": "r²SCAN", "program": "dft", "energy_above_hull_meV_per_atom": 120, "magnetic_order": "none"}, "notes_on_the_results": {"notes": ["Without the coupling, neither edge is a threefold level that lies clear of the other bands, so no split-off energy is given.", "The remaining notes are on the crystal's structure and ground state.", "Another structure of this formula, a measured one (COD 9007497) in space group Pn-3m, lies 93 meV per atom below the crystal."]}, "run_times": {"this_property": ["r²SCAN+SOC single point with band energies (6 atoms, 192 k-points, with a search for the band edges over many further k-points): 6 s on 16 vCPUs (AMD EPYC)."]}}